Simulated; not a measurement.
{"formula": "MnFeP", "space_group": "P-62m", "property": "magnetic moments under pressure", "method": {"name": "r²SCAN, from cells of slightly less and more volume with the shape and atoms relaxed, at 0 K", "program": "dft", "known_error": "In our tests of r²SCAN on three strongly magnetic metals, the net moment's fall with pressure was within 12% of the measured one in two of them, but three times too small in YFe₂, and in 29 crystals whose d ln m/d ln V was 1 or more, another meta-GGA found no magnetic order in half, and typically differed by a factor of two in the rest."}, "notes": ["r²SCAN can give V, Cr or Mn moments that are too large, or that the real metal lacks, and may then make it far too soft. In one test, on ten metals in which a third or more of the atoms were of those elements and had at least 1 μB, three bulk moduli were 24 to 43% below the measured ones, and the rest within 18%.", "The remaining notes are on the crystal's structure and ground state.", "r²SCAN can give a metal moments that are too large, or that the real one lacks, and can choose the wrong order.", "r²SCAN's large moments on Mn made several metals' volumes over 5% too large in our tests."], "structure": {"cell": {"a": 6.101, "c": 3.209}, "sites": [["Mn", "3f", 0.4017, 0, 0], ["Fe", "3g", 0.742, 0, 0.5], ["P", "1a", 0, 0, 0], ["P", "2d", "1/3", "2/3", 0.5]], "relaxed_in": "r²SCAN", "starting_structure": "a calculated one from the Open Quantum Materials Database"}, "values": {"log_moment_slope_with_log_volume": 0.6, "hydrostatic_bulk_modulus_GPa": 187}, "ground_state": {"method": "r²SCAN", "program": "dft", "energy_above_hull_meV_per_atom": 0, "magnetic_order": "ferromagnetic"}, "notes_on_the_results": {"notes": ["With 2% less and more volume (steps of 0.02 in ln V), and the shape and atoms relaxed, in the same magnetic order, the pressure changes by +3.93 and −3.55 GPa, which is a bulk modulus of 187 GPa. Each 1% of volume changes a by 0.32% and c by 0.36%.", "The integral of the spin density's size, which is 1.69 μB per atom, changes by −1.20% when squeezed and by +1.19% when stretched, so d ln m/d ln V is 0.60. The net moment changes by −0.042 and +0.042 μB per formula unit."]}, "run_times": {"this_property": ["r²SCAN relaxation in a fixed cell, 5 runs (9 atoms, 960 k-points, spin-polarised): from 15 s (1 step) to 31 s (3 steps) on 16 vCPUs (AMD EPYC), summing to 1.9 min."]}}